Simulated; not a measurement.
{"formula": "Pd3Ag2", "space_group": "R-3m", "property": "orbital make-up of the electronic states", "method": {"name": "r²SCAN, with Löwdin's projections of the states", "program": "our DFT code", "known_error": "In our tests on 61 crystals, our DFT code and VASP agreed within 0.05 eV on a centre and 1 point on a share nine times in ten, but another choice of orbitals often changes a share by 10 to 60% of itself, and typically moves a centre by 0.1 eV, or by 0.3 for an early metal's d and 0.7 for a metal's p."}, "notes": ["Our DFT code projects the states on free atoms' orbitals, made orthogonal by Löwdin's method, and our own script averages over energy, so counts and shares are approximate.", "A shell's centre is the mean energy of the middle 80% of its filled states, over all its element's atoms, and its marks are the means around their 10% and 90% points. Its count includes its share of the bonds, so a formally empty shell has one too.", "Energies are from the Fermi level, and states are counted down to −12 eV. A shell may have gaps between its marks, so its centre is a mean and needn't be a level. Weight in a distant band can pull a mark far out, and the centre too.", "Densities of states are of both spins, and are converged to about 5%, except beside narrow peaks and in dips. Those at the Fermi level are averaged over about 0.1 eV, so beside a steep edge they take in its tail.", "The rest of the states lies in shells that aren't named, such as most elements' outer s, or in no orbital, as between the atoms. Most metals' empty p shells aren't projected on, so their neighbours' counts and shares take in part of that weight."], "caution": "The crystal's structure or ground state is in some doubt; see the notes after the results.", "structure": {"cell": {"a": 2.809, "c": 34.609}, "sites": [["Pd", "3a", 0, 0, 0], ["Pd", "6c", 0, 0, 0.3984], ["Ag", "6c", 0, 0, 0.2015]], "relaxed_in": "r²SCAN", "starting_structure": "a calculated one from the Alexandria database"}, "values": {"filled_shells": {"Pd 4d": {"electrons_per_atom": 9.3, "centre_eV": -2.32, "lower_mark_eV": -4.4, "upper_mark_eV": -0.5}, "Ag 4d": {"electrons_per_atom": 9.9, "centre_eV": -4.65, "lower_mark_eV": -6.1, "upper_mark_eV": -3.0}}, "states_at_the_fermi_level_per_eV_per_atom": 0.72, "mean_states_per_eV_per_atom_in_ranges_from_the_fermi_level": {"−1.5 to 0 eV": 1.35, "−0.3 to 0 eV": 1.0, "0 to 0.3 eV": 0.67, "0 to 1.5 eV": 0.34}, "shares_at_the_fermi_level_percent": {"Pd 4d": 84, "Ag 4d": 2, "the rest": 14}, "states_at_the_fermi_level_per_eV_per_atom_of_its_element": {"Pd 4d": 1.0, "Ag 4d": 0.04}}, "ground_state": {"method": "r²SCAN", "program": "our DFT code", "energy_above_hull_meV_per_atom": 37, "magnetic_order": "ferromagnetic", "kind_of_order_is_decided_in_this_method": false}, "notes_on_the_results": {"notes": ["Within 1.5 eV of the Fermi level the density of states, per eV and atom and averaged over about 0.1 eV, is highest (1.69) at −1.45 eV. Within 1.5 eV of the Fermi level it is lowest (0.25) at the upper end of that range.", "The remaining notes are on the crystal's structure and ground state.", "The magnetic order is undecided, since the lowest states are too close to rank with confidence. DFT often gives a metal weak moments that the real one lacks, so this one's may not be real."]}, "run_times": {"this_property": ["Our DFT code, r²SCAN single point with density of states (5 atoms, 15×15×15 k-mesh, 27×27×27 k-mesh for the density of states, spin-polarised): 75 s on 16 vCPUs (AMD EPYC)."]}}